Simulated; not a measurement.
{"formula": "Y6NiSi2S14", "space_group": "P3", "property": "electronic permittivity and Born charges", "method": {"name": "HSE06 perturbation theory, with the ions held, on the structure from r²SCAN, in its magnetic order", "program": "dft", "known_error": "In our tests of HSE06 on 15 magnetic insulators, beside four in which it gave no value or didn't finish, the electronic permittivity was typically 6% from the measured one, and no crystal's mean error was much over 10%, except in two compounds of Eu, whose values were 20 and 51% too high."}, "notes": ["The indices and the reflectance, at normal incidence, hold well below the gap and above the vibrations, and the polarisability is by Clausius and Mossotti's relation. A single permittivity is a mean over directions, and the single index and the reflectance follow from the mean electronic permittivity. The principal indices are listed lowest first, and the birefringence is their spread.", "Tensors have x along a and y in the plane of a and b, and a Born tensor is that of the atom at its site's listed position, with a row for each direction of the field. An element's sites are numbered in the structure's order.", "The structure's stability wasn't tested in HSE06.", "The remaining notes are on the crystal's structure and ground state.", "r²SCAN can choose the wrong magnetic order, or give one to a crystal that really has none."], "caution": "Some of these results are doubtful; see the notes after them.", "values": {"electronic_permittivity": 6.34, "refractive_index": 2.52, "principal_refractive_indices": [2.517, 2.517, 2.518], "birefringence": 0.001, "reflectance_below_the_gap": 0.186, "electronic_polarisability_Å3_per_formula_unit": 72.4, "electronic_permittivity_tensor": [[6.34, 0, 0], [0, 6.34, 0], [0, 0, 6.34]], "born_charges_e": [{"site": "Y1", "mean": 3.97, "tensor": [[3.46, -0.11, 0.26], [-0.03, 4.6, 0.39], [0.22, -0.21, 3.86]]}, {"site": "Y2", "mean": 3.93, "tensor": [[4.27, 0.47, 0.59], [0.62, 3.87, 0.02], [0.42, 0.02, 3.65]]}, {"site": "Ni", "mean": 1.49, "tensor": [[1.51, -0.02, 0], [0.02, 1.51, 0], [0, 0, 1.47]]}, {"site": "Si1", "mean": 2.9, "tensor": [[2.72, 0.19, 0], [-0.19, 2.72, 0], [0, 0, 3.26]]}, {"site": "Si2", "mean": 2.92, "tensor": [[2.73, 0.18, 0], [-0.18, 2.73, 0], [0, 0, 3.32]]}, {"site": "S1", "mean": -2.11, "tensor": [[-1.84, -0.06, 0], [0.06, -1.84, 0], [0, 0, -2.65]]}, {"site": "S2", "mean": -2.05, "tensor": [[-1.82, -0.05, 0], [0.05, -1.82, 0], [0, 0, -2.51]]}, {"site": "S3", "mean": -2.46, "tensor": [[-2.85, -0.12, 0.16], [-0.28, -1.86, -0.53], [0.02, -0.46, -2.67]]}, {"site": "S4", "mean": -2.03, "tensor": [[-2.46, 0.11, 0.02], [0.2, -2.03, -0.19], [0.14, -0.13, -1.59]]}, {"site": "S5", "mean": -2.38, "tensor": [[-2.19, 0.55, 0.22], [0.49, -2.45, 0.08], [0.14, 0.12, -2.5]]}, {"site": "S6", "mean": -2.09, "tensor": [[-2.33, -0.31, 0.15], [-0.25, -2.23, -0.06], [0.18, 0.03, -1.71]]}]}, "structure": {"cell": {"a": 9.803, "c": 5.69}, "sites": [["Y", "3d", 0.1309, 0.3555, 0], ["Y", "3d", 0.3572, 0.2266, 0.4992], ["Ni", "1a", 0, 0, 0.2883], ["Si", "1b", "1/3", "2/3", 0.41], ["Si", "1c", "2/3", "1/3", 0.9167], ["S", "1b", "1/3", "2/3", 0.7787], ["S", "1c", "2/3", "1/3", 0.285], ["S", "3d", 0.0898, 0.2456, 0.5212], ["S", "3d", 0.1052, 0.5818, 0.2625], ["S", "3d", 0.2426, 0.1508, 0.0491], ["S", "3d", 0.5222, 0.1053, 0.769]], "relaxed_in": "r²SCAN", "starting_structure": "a guess, made by putting other elements into another crystal's structure, and relaxing or resizing it with learned potentials"}, "ground_state": {"method": "r²SCAN", "program": "dft", "energy_above_hull_meV_per_atom": 0, "magnetic_order": "ferromagnetic", "kind_of_order_is_decided_in_this_method": false}, "notes_on_the_results": {"notes": ["Those differ slightly, which adds to the error of any difference between the runs, and can by itself fail a check.", "The field's first k-mesh was too coarse, so HSE06's response is from a finer one.", "The remaining notes are on the crystal's structure and ground state.", "The magnetic order is undecided, since the lowest states are too close to rank with confidence.", "The gap depends on the order: in r²SCAN and on the same k-points, another state, with opposed spins and no net moment, has a gap that is 0.06 eV wider.", "Without a U, the gap in r²SCAN of a compound with moments on an open d shell can be several times too narrow."]}, "run_times": {"this_property": ["HSE06 single point (23 atoms, 9 k-points, spin-polarised): 39 s on 16 vCPUs (Intel Xeon).", "HSE06 DFPT permittivity and Born charges with their ground state (23 atoms, 9 k-points, spin-polarised): 14 min on 32 vCPUs (Intel Xeon).", "PBEsol+U single point (23 atoms, 24 k-points, spin-polarised): 40 s on 4 vCPUs (Intel Xeon).", "PBEsol+U single point (23 atoms, 112 k-points, spin-polarised): 33 s on 16 vCPUs (Intel Xeon).", "PBEsol+U single point with band energies, 3 runs (23 atoms, 112 k-points, spin-polarised): from 23 s (bands at 7 k-points) to 44 s (bands at 32 k-points) on 16 vCPUs (Intel Xeon), summing to 95 s.", "PBEsol+U DFPT permittivity and Born charges with their ground state (23 atoms, 9 k-points, spin-polarised): 72 s on 16 vCPUs (Intel Xeon).", "PBEsol+U DFPT permittivity and Born charges with their ground state (23 atoms, 36 k-points, further k-points of its own for the field's response, spin-polarised): 2.6 min on 16 vCPUs (Intel Xeon).", "HSE06 DFPT permittivity and Born charges with their ground state (23 atoms, 36 k-points, further k-points of its own for the field's response, spin-polarised): 21 min on 32 vCPUs (Intel Xeon).", "Together these used 21 vCPU-hours."]}}